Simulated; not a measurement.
{"formula": "Zr6RuAl2", "space_group": "P-62m", "property": "orbital make-up of the electronic states", "method": {"name": "r²SCAN, with Löwdin's projections of the states", "program": "our DFT code", "known_error": "In our tests on 61 crystals, our DFT code and VASP agreed within 0.05 eV on a centre and 1 point on a share nine times in ten, but another choice of orbitals often changes a share by 10 to 60% of itself, and typically moves a centre by 0.1 eV, or by 0.3 for an early metal's d and 0.7 for a metal's p."}, "notes": ["Our DFT code projects the states on free atoms' orbitals, made orthogonal by Löwdin's method, and our own script averages over energy, so counts and shares are approximate.", "A shell's centre is the mean energy of the middle 80% of its filled states, over all its element's atoms, and its marks are the means around their 10% and 90% points. Its count includes its share of the bonds, so a formally empty shell has one too.", "Energies are from the Fermi level, and states are counted down to −12 eV, or −17 for Zr 4d and Al 3p. A shell may have gaps between its marks, so its centre is a mean and needn't be a level. Weight in a distant band can pull a mark far out, and the centre too.", "Densities of states are of both spins, and are converged to about 5%, except beside narrow peaks and in dips. Those at the Fermi level are averaged over about 0.1 eV, so beside a steep edge they take in its tail.", "The rest of the states lies in shells that aren't named, such as most elements' outer s, or in no orbital, as between the atoms. Most metals' empty p shells aren't projected on, so their neighbours' counts and shares take in part of that weight."], "structure": {"cell": {"a": 8.014, "c": 3.342}, "sites": [["Zr", "3f", 0.4005, 0, 0], ["Zr", "3g", 0.7415, 0, 0.5], ["Ru", "1a", 0, 0, 0], ["Al", "2d", "1/3", "2/3", 0.5]], "relaxed_in": "r²SCAN", "starting_structure": "a calculated one from the Alexandria database"}, "values": {"filled_shells": {"Zr 4d": {"electrons_per_atom": 3.0, "centre_eV": -1.56, "lower_mark_eV": -3.6, "upper_mark_eV": -0.3}, "Ru 4d": {"electrons_per_atom": 7.4, "centre_eV": -2.73, "lower_mark_eV": -3.6, "upper_mark_eV": -1.3}, "Al 3p": {"electrons_per_atom": 2.4, "centre_eV": -1.98, "lower_mark_eV": -4.3, "upper_mark_eV": -0.5}}, "states_at_the_fermi_level_per_eV_per_atom": 1.05, "mean_states_per_eV_per_atom_in_ranges_from_the_fermi_level": {"−1.5 to 0 eV": 1.08, "−0.3 to 0 eV": 0.8, "0 to 0.3 eV": 1.01, "0 to 1.5 eV": 0.73}, "shares_at_the_fermi_level_percent": {"Zr 4d": 72, "Al 3p": 8, "Ru 4d": 5, "the rest": 15}, "states_at_the_fermi_level_per_eV_per_atom_of_its_element": {"Zr 4d": 1.14, "Ru 4d": 0.47, "Al 3p": 0.36}}, "ground_state": {"method": "r²SCAN", "program": "our DFT code", "energy_above_hull_meV_per_atom": 35, "magnetic_order": "none"}, "notes_on_the_results": {"notes": ["Within 1.5 eV of the Fermi level the density of states, per eV and atom and averaged over about 0.1 eV, is highest (1.57) at −1.25 eV. It stays above half of that from −1.38 to −0.23 eV. Within 1.5 eV of the Fermi level it is lowest (0.53) at the lower end of that range."]}, "run_times": {"this_property": ["Our DFT code, r²SCAN single point with density of states (9 atoms, 275 k-points, 2,000-point k-mesh for the density of states): 20 s on 16 vCPUs (AMD EPYC)."]}}